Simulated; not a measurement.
{"formula": "KTl2ReF8", "space_group": "P2/m", "property": "effective masses", "method": {"name": "r²SCAN without spin–orbit coupling or phonons, as the bare bands' conductivity masses, averaged over each edge's carriers at 300 K", "program": "The DFT code and BoltzTraP2 26.3.1"}, "notes": ["A carrier's mass is the harmonic mean over directions.", "The distance to the next band is the least at one k-point, among the states within 0.1 eV of the edge.", "Spin–orbit coupling on its heavy atoms can change the masses markedly.", "The moments are held in their order, which a real crystal may have lost at 300 K. Another order, even of nearly the same energy, can halve or double a heavy mass.", "Values are capped at 50 mₑ. A heavier mass is only rough, and the interpolation's noise can make it far too light.", "The remaining notes are on the crystal's structure and ground state.", "The magnetic orders were compared without spin–orbit coupling, which is strong on Re, and can change which is lowest.", "r²SCAN can choose the wrong magnetic order, or give one to a crystal that really has none."], "caution": "Some of these results are doubtful; see the notes after them.", "values": {"electron_mass_mₑ": "over 50", "electron_masses_by_direction_mₑ": {"at 3° from the normal to the ab plane": 21, "at 3° from a": "over 50", "along b": "over 50"}, "electron_density_of_states_mass_mₑ": 14, "effective_density_of_conduction_states_at_300_K_per_cm3": 1.4e+21, "distance_to_the_next_conduction_band_of_its_spin_eV": 0.83, "hole_mass_mₑ": "over 50", "hole_masses_by_direction_mₑ": {"at 10° from [101]": "over 50", "along b": "over 50", "at 9° from [10−1]": "over 50"}, "hole_density_of_states_mass_mₑ": 21, "effective_density_of_valence_states_at_300_K_per_cm3": 2.4e+21, "distance_to_the_next_valence_band_of_its_spin_eV": 0.14}, "structure": {"cell": {"a": 4.743, "b": 7.895, "c": 6.611, "beta": 94.59}, "sites": [["K", "1a", 0, 0, 0], ["Tl", "2l", 0.5, 0.2405, 0.5], ["Re", "1b", 0, 0.5, 0], ["F", "2m", 0.4209, 0, 0.2753], ["F", "2n", 0.3445, 0.5, 0.1579], ["F", "4o", 0.1175, 0.3198, 0.8332]], "relaxed_in": "r²SCAN", "starting_structure": "a calculated one from the Alexandria database"}, "ground_state": {"method": "r²SCAN", "program": "dft", "energy_above_hull_meV_per_atom": 80, "magnetic_order": "antiferromagnetic", "kind_of_order_is_decided_in_this_method": false}, "notes_on_the_results": {"notes": ["Electrons: 21.0 mₑ at 3° from the normal to the ab plane, 110 at 3° from a and 1100 along b, with a harmonic mean of 52. Their density-of-states mass, with all bands and valleys, is 14.3 mₑ. At the edge's own wavevector, the next band of its spin lies 0.86 eV higher. Among the states within 0.1 eV of the edge, that vertical distance falls to about 0.83 eV.", "Holes: 58 mₑ at 10° from [101], 150 along b and 280 at 9° from [10−1], with a harmonic mean of 110. Their density-of-states mass, with all bands and valleys, is 20.9 mₑ. At the edge's own wavevector, the next band of its spin lies 0.16 eV lower. Among the states within 0.1 eV of the edge, that vertical distance falls to about 0.14 eV.", "The gap of these bands, 0.51 eV, is well under HSE06's, 1.64, so their edges may be other states than the real ones, or have other shapes.", "The magnetic cell is twice as large as the crystal's primitive cell. That folds the bands, so the next band can be the same one, brought from another wavevector.", "The remaining notes are on the crystal's structure and ground state.", "The magnetic order is undecided, since the lowest states are too close to rank with confidence.", "The gap depends on the order: in r²SCAN and on the same k-points, another state, with a net moment of 2.0 μB per formula unit, has a gap that is 0.15 eV narrower.", "Without a U, the gap in r²SCAN of a compound with moments on an open d shell can be several times too narrow."], "on_the_method": {"known_error": "We have no test on magnets or on bands as narrow as its electrons' and holes', whose masses depend strongly on the functional, and whose real carriers often hop as small polarons."}}, "run_times": {"this_property": ["r²SCAN single point with band energies, 4 runs (24 atoms, 80 k-points, spin-polarised): from 53 s (bands at 39 k-points) to 2.4 min (bands at 320 k-points) on 16 vCPUs (Intel Xeon), summing to 6.6 min.", "BoltzTraP2, band interpolation and Boltzmann transport (24 atoms, 8 bands, 69 irreducible k-points): 4 s on 4 vCPUs (AMD EPYC).", "Together these used 1.8 vCPU-hours."]}}